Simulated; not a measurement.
{"formula": "Pb4Sn2Sb2O13", "space_group": "Imm2", "property": "Bader charges", "method": {"name": "r²SCAN, with Bader's analysis of the density", "program": "our DFT code", "known_error": "In our tests on over 100 crystals, our DFT code's and VASP's mean charges of an element differed by 0.01 e in the median, and by about 0.3 e at most, in perchlorates, where our DFT code's match a calculation with all the electrons."}, "notes": ["Sites are numbered by element in the order of the structure's list, and are given only where an element's atoms differ by 0.05 e or more.", "A Bader charge is not an oxidation state: in a salt it's usually smaller, and in an alloy it also counts how the atoms share the space.", "Our own script averages the atoms' charges, and gives any maximum of the density on a bond between two like atoms of a non-metal or metalloid to those atoms.", "The values leave out spin–orbit coupling.", "The remaining notes are on the crystal's structure and ground state.", "The gap in r²SCAN is typically 20 to 30% too narrow, by our tests.", "With spin–orbit coupling a gap in r²SCAN is usually too narrow, so it needn't be nearer the real one than the gap without."], "structure": {"cell": {"a": 7.475, "b": 7.519, "c": 10.606}, "sites": [["Pb", "4c", 0.2532, 0, 0], ["Pb", "4d", 0, 0.2508, 0.2519], ["Sn", "4c", 0.2504, 0, 0.5016], ["Sb", "4d", 0, 0.2508, 0.7523], ["O", "2a", 0, 0, 0.1226], ["O", "2a", 0, 0, 0.4225], ["O", "2a", 0, 0, 0.8195], ["O", "2b", 0, 0.5, 0.0783], ["O", "2b", 0, 0.5, 0.6865], ["O", "8e", 0.1909, 0.298, 0.8759], ["O", "8e", 0.1934, 0.2043, 0.6284]], "relaxed_in": "r²SCAN", "starting_structure": "a calculated one from the Materials Project"}, "values": {"mean_charges_e": {"Pb": 1.39, "Sn": 2.61, "Sb": 3.1, "O": -1.31}, "charges_of_unlike_sites_e": {"O1": -1.2, "O2": -1.31, "O3": -1.32, "O4": -1.31, "O5": -1.32, "O6": -1.32, "O7": -1.31}, "mean_basin_volumes_Å3": {"Pb": 21.5, "Sn": 9.9, "Sb": 8.9, "O": 13.4}}, "ground_state": {"method": "r²SCAN", "program": "our DFT code", "energy_above_hull_meV_per_atom": 0, "magnetic_order": "none"}, "run_times": {"this_property": ["Our DFT code, r²SCAN single point with Bader charges (21 atoms, 5×5×5 k-mesh): 76 s on 4 vCPUs (Intel Xeon)."]}}